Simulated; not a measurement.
{"formula": "BiSb7Te12", "space_group": "C2/m", "property": "point defect", "of": {"defect": "Bi vacancy"}, "method": {"name": "HSE06 supercell at one k-point, with the atoms held where r²SCAN+rVV10 left them after a search in PBEsol, and corrected for its size", "program": "VASP 6.6.1, with our DFT code for the band gap and the permittivities, and pydefect 0.10.1 for the correction", "known_error": "This sort of defect wasn't checked systematically, but donors' levels deeper than 0.1 eV were 0.3 eV from measured ones on average, and anion vacancies' 0.5 eV."}, "notes": ["At a charge of −1 or above, the vacancy's holes can bond the anions around it in many ways. So further starting structures brought those anions together, or moved one towards the empty site. The most promising new structures, if any, were also relaxed in r²SCAN+rVV10, and count where it finds them clearly lower. A still lower one isn't ruled out.", "A shallow level's depth isn't the hybrid's own, since the model takes its mass and permittivity from the study in r²SCAN.", "The remaining notes are on the crystal's structure and ground state.", "The ground state's band edges weren't searched for again with spin–orbit coupling, so its gap with that may be too wide. The ground state's two gaps alone don't show whether spin–orbit coupling has inverted the bands.", "Without spin–orbit coupling, the gap in r²SCAN+rVV10 of a compound of Pb, Bi or Po can be far wider than the real one, as it is in PbTe and Bi₂Te₃.", "With spin–orbit coupling a gap in r²SCAN+rVV10 is usually too narrow, unless the bands are inverted, so it needn't be nearer the real one than the gap without."], "caution": "Some of these results are doubtful; see the notes after them.", "structure": {"cell": {"a": 14.898, "b": 17.192, "c": 11.474, "beta": 115.62}, "sites": [["Bi", "4i", 0.1035, 0, 0.8066], ["Sb", "4i", 0.3949, 0, 0.1879], ["Sb", "8j", 0.1004, 0.2498, 0.8055], ["Sb", "8j", 0.146, 0.375, 0.1919], ["Sb", "8j", 0.1477, 0.1257, 0.1908], ["Te", "2a", 0, 0, 0], ["Te", "2b", 0, 0.5, 0], ["Te", "4g", 0, 0.2499, 0], ["Te", "4i", 0.2198, 0, 0.6411], ["Te", "4i", 0.2852, 0, 0.3531], ["Te", "8j", 0.0341, 0.3754, 0.3547], ["Te", "8j", 0.0393, 0.1284, 0.3591], ["Te", "8j", 0.215, 0.2503, 0.6455], ["Te", "8j", 0.2491, 0.3741, -0.0004]], "relaxed_in": "r²SCAN+rVV10", "starting_structure": "an ordered model of a disordered alloy, made by putting other elements into a structure from the Materials Project or the Crystallography Open Database and relaxing it with the learned potential PET-OMat"}, "values": {"host_band_gap_eV": 0.48, "stable_charges": [0, -1, -2, -3], "transition_levels": [{"charges": "0/-1", "above_valence_band_eV": 0.0, "below_conduction_band_eV": 0.48, "kind": "shallow acceptor"}, {"charges": "-1/-2", "above_valence_band_eV": 0.0, "below_conduction_band_eV": 0.48, "kind": "shallow acceptor"}, {"charges": "-2/-3", "above_valence_band_eV": 0.0, "below_conduction_band_eV": 0.48, "kind": "shallow acceptor"}]}, "ground_state": {"method": "r²SCAN+rVV10", "program": "our DFT code", "energy_above_hull_meV_per_atom": 0, "magnetic_order": "none"}, "notes_on_the_results": {"notes": ["Charges from +1 to −3 were calculated, in a supercell of 80 atoms whose images lie 13.7 Å apart. There, at one mean-value k-point, away from Γ, VASP relaxed 31 defect structures with PBEsol, and then, with r²SCAN+rVV10, the best at each charge that the defect held. A relaxation stops, often at its first step in the second functional, once it is predicted to gain under 4 meV more in the first or 8 meV in the second, and that gain is counted. One that runs out of steps may have up to 50 meV left. The size correction (after Kumagai and Oba) uses a static permittivity of 24 to over 200 by axis, from our DFT code's perturbation theory with r²SCAN. That functional gives this crystal a direct gap of only 0.34 eV, so the permittivity is a rough one, from a coarse k-mesh that avoids the points of high symmetry.", "VASP then ran HSE06 on two of the defect's structures and on the perfect cell, with the atoms held. Those are the states that were stable in r²SCAN or might become so, and the hybrid hasn't tested any other charge. The valence-band top is the perfect cell's highest level, moved by r²SCAN's step from its k-point to the true top, and the gap of 0.5 eV is HSE06's by our DFT code. These values leave out spin–orbit coupling, which narrows the ground state's gap by 0.14 eV.", "As the Fermi level rises through the gap, the defect's charge goes from 0 to −1, then −2, then −3. (0/−1) is shallow: no deeper state of its hole was found, and a hydrogen-like model with a calculated band mass of 0.14 free-electron masses binds it by under 0.01 eV. (−1/−2) is shallow: no deeper state of its hole was found, and a hydrogen-like model with a calculated band mass of 0.14 free-electron masses binds it by under 0.01 eV. (−2/−3) is shallow: no deeper state of its hole was found, and a hydrogen-like model with a calculated band mass of 0.14 free-electron masses binds it by under 0.01 eV. No positive state was found to be stable in the gap.", "Counting from the valence-band top, the study from r²SCAN+rVV10's energies, in the same gap, has (0/−1) shallow, under 0.01 eV from the valence-band top by a hydrogen-like model; (−1/−2) shallow, under 0.01 eV from the valence-band top by a hydrogen-like model; (−2/−3) shallow, under 0.01 eV from the valence-band top by a hydrogen-like model.", "At a charge of −3, its 6 nearest Te (at first 3.07 to 3.20 Å away) move about 0.1 Å inwards.", "In HSE06 some of the charge is in a band at a charge of −2, so that state is left out.", "These further numbers aren't settled. A state at a charge of −2 isn't counted, since some of the charge is in a band. If it is counted, then by HSE06's own states, at −2 and −3, (−2/−3) lies 0.17 eV inside the valence band. The energy of so spread a hole depends on the cell. At its one k-point, the perfect crystal's highest filled level lies 0.22 eV below the valence-band top, and the hole gains up to 0.05 eV by exchange with itself."]}, "run_times": {"this_property": ["Our DFT code, r²SCAN single point (40 atoms, 8 k-points): 31 s on 4 vCPUs (Intel Xeon).", "Our DFT code, r²SCAN single point (40 atoms, 36 k-points): 30 s on 16 vCPUs (AMD EPYC).", "Our DFT code, r²SCAN single point with band energies, 4 runs (40 atoms, 3×3×3 k-mesh): from 37 s (bands at 30 k-points) to 77 s (bands at 59 k-points) on 16 vCPUs (AMD EPYC), summing to 3.2 min.", "Our DFT code, r²SCAN single point with band energies (40 atoms, 18 k-points, bands at 4 k-points): 75 s on 4 vCPUs (Intel Xeon 6975P-C).", "Our DFT code, HSE06 single point with band energies (40 atoms, 4 k-points, bands at 5 k-points): 10 min on 32 vCPUs (AMD EPYC).", "Our DFT code, r²SCAN DFPT permittivity and Born charges with their ground state (40 atoms, 9 k-points): 3.4 min on one H100 GPU.", "Our DFT code, r²SCAN DFPT Γ-point phonons with their ground state (40 atoms, 9 k-points): 11 s on one H100 GPU.", "pydefect, finite-size charge corrections, 36 runs: 2 to 4 s each on 4 vCPUs (AMD EPYC), summing to 99 s.", "Its runs, timed or not, include those on the perfect crystal, and the semilocal search for the defect's structures."]}}